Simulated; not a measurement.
{"formula": "KMnBi", "space_group": "P4/nmm", "property": "altermagnetism and spin splitting", "method": {"name": "r²SCAN+rVV10", "program": "dft", "known_error": "Its classing of a given order agreed with a second analysis for all 137 antiferromagnets in our tests, so it is as sure as the calculated order and structure."}, "notes": ["These values belong to the calculated collinear order, which may well not be the real one, and another order would have others.", "In the calculated order, spins are opposed in all of the Mn–Mn pairs at 3.34 Å and in none at 4.72 Å. The real crystal's pattern can be another.", "The values leave out spin–orbit coupling.", "The remaining notes are on the crystal's structure and ground state.", "The ground state's two gaps alone don't show whether spin–orbit coupling has inverted the bands.", "Without spin–orbit coupling, the gap in r²SCAN+rVV10 of a compound of Pb, Bi or Po can be far wider than the real one, as it is in PbTe and Bi₂Te₃.", "With spin–orbit coupling a gap in r²SCAN+rVV10 is usually too narrow, unless the bands are inverted, so it needn't be nearer the real one than the gap without.", "r²SCAN+rVV10 can choose the wrong magnetic order, or give one to a crystal that really has none."], "values": {"is_altermagnet": false, "largest_spin_moment_within_a_sphere_μB": 4.34}, "measured": ["Measured: ordered moment 4.5 μB (powder, for Mn, 8.5 K, neutron diffraction).", "Measured: ordered moment 4.5 μB (for Mn, give or take 0.1, at 8.5 K, by neutron diffraction, on a powder)."], "structure": {"origin_choice": 2, "cell": {"a": 4.718, "c": 8.254}, "sites": [["K", "2c", 0.25, 0.25, 0.346], ["Mn", "2a", 0.75, 0.25, 0], ["Bi", "2c", 0.25, 0.25, 0.8011]], "relaxed_in": "r²SCAN+rVV10", "starting_structure": "a calculated one from the Materials Project"}, "ground_state": {"method": "r²SCAN+rVV10", "program": "dft", "energy_above_hull_meV_per_atom": 0, "magnetic_order": "antiferromagnetic"}, "notes_on_the_results": {"notes": ["It isn't an altermagnet, since an inversion takes one spin's atoms to the other's, which makes the two spins' bands the same at every k-point. None of the orders that were searched is one."]}}